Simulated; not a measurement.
{"formula": "RbBr", "space_group": "Fm-3m", "property": "a first look at the phonon spectrum and its stability", "method": {"name": "harmonic phonons in a learned potential, starting from the crystal as relaxed in r²SCAN+rVV10", "program": "the learned potential PET-OMAD", "settings": {"potential": "PET-OMAD"}, "run_in": "PET-OMAD", "by_quantity": ["standard entropy: PET-OMAD, harmonic, on a structure that the potential relaxed and DFT didn't, at 298 K", "heat capacity: PET-OMAD, harmonic, at constant volume, on a structure that the potential relaxed and DFT didn't, at 298 K", "highest phonon at Γ without LO–TO splitting: PET-OMAD, harmonic, on a structure that the potential relaxed and DFT didn't"], "in_general": "The potential, and not DFT, relaxes the crystal. Force constants come from moving each atom in a supercell. A potential has no electric fields or spins, so the LO–TO splitting is missing. In PET-MAD, 14 of 217 non-magnetic crystals known at room temperature have imaginary modes, and nine in ten of the stable ones' entropies lie within 8% of measured ones (CRC Handbook; Robie and Hemingway, 1995). The potential gives the forces, and no DFT is run. Our own scripts relax the crystal, and find the force constants and frequencies at the calculated wavevectors. phonopy interpolates, and the scripts sum over its modes."}, "notes": ["Dispersion: every mode's frequency in cm⁻¹ along three lines from Γ, in the reciprocal axes of the conventional cell, up to the wave that doubles the primitive cell. A point with * is interpolated."], "structure": {"cell": {"a": 6.847}, "sites": [["Rb", "4a", 0, 0, 0], ["Br", "4b", 0.5, 0.5, 0.5]], "relaxed_in": "r²SCAN+rVV10", "starting_structure": "a measured one from the Crystallography Open Database"}, "values": {"has_no_imaginary_phonon_by_a_learned_potential": true, "lowest_optical_phonon_at_Γ_(negative_if_imaginary)_by_a_learned_potential_in_cm⁻¹": 84, "highest_phonon_at_Γ_without_the_LO_shift_by_a_learned_potential_in_cm⁻¹": 84, "lowest_phonon_among_the_waves_that_double_the_cell_(negative_if_imaginary)_by_a_learned_potential_in_cm⁻¹": 32, "most_imaginary_phonon_(negative_or_0_if_there_is_none)_by_a_learned_potential_in_cm⁻¹": 0, "top_of_the_phonon_spectrum_by_a_learned_potential_in_cm⁻¹": 115, "mean_phonon_frequency_by_a_learned_potential_in_cm⁻¹": 67, "ratio_of_the_lowest_phonon_gap's_upper_edge_to_its_lower_(1_if_there_is_no_gap)_by_a_learned_potential": 1, "zero-point_energy_by_a_learned_potential_in_meV_per_atom": 12.4, "vibrational_entropy_at_298_K_by_a_learned_potential_in_J/(K·mol_of_atoms)": 54.8, "harmonic_heat_capacity_at_298_K_by_a_learned_potential_in_J/(K·mol_of_atoms)": 24.7}, "notes_on_the_results": {"notes": ["Harmonic phonons in the learned potential PET-OMAD, which learned PBEsol, from moving each atom in a supercell at least 23 Å across. The potential itself relaxed the crystal, to 40.12 Å³ per atom, and every value here is for that structure, which DFT didn't relax. The potential has no electric fields, so a polar insulator's LO–TO splitting is missing, and the top of its spectrum may be too low.", "Stability: no mode is imaginary at the wavevectors that were calculated, and the interpolation finds none between them, though it can miss a weak instability to a uniform strain.", "At Γ the optical modes are at 84 (×3) cm⁻¹. The whole spectrum's top is 115 cm⁻¹.", "On the zone's boundary, where a wave doubles the cell, the lowest mode at each point is 32 cm⁻¹ at X and 60 cm⁻¹ at L. The softest has 51% of its kinetic energy on Rb and 49% on Br, and moves the atoms mostly across the wavevector.", "The spectrum has no gap wider than 6 cm⁻¹.", "The mean frequency is 67 cm⁻¹. By element it is 66 for Rb and 68 for Br. At 298 K the root-mean-square displacement along one axis is 0.179 Å for Rb and 0.180 Å for Br.", "The zero-point energy is 12.4 meV per atom, and the vibrational free energy, with it, is −92 meV per atom at 298 K, −293 at 600 K and −621 at 1000 K. At 298 K the entropy is 54.8 and the heat capacity at constant volume 24.7 J/(K·mol of atoms), which is 99% of 3R. These leave out anharmonicity, thermal expansion and any part of the electrons or spins.", "Along (ζ, 0, 0), ζ = 0: 0 (×3), 84 (×3); ζ = 1/4*: 16 (×2), 34, 85 (×2), 102; ζ = 1/2: 23 (×2), 64, 84 (×2), 96; ζ = 3/4*: 29 (×2), 72, 81, 84 (×2); ζ = 1: 32 (×2), 59, 85 (×2), 86.", "Along (ζ, ζ, 0), ζ = 0: as above; ζ = 1/4: 19, 34, 41, 79, 84, 113; ζ = 1/2: 37, 60, 66, 72, 85, 92; ζ = 3/4: 44, 53, 57, 79, 85, 85; ζ = 1: 32 (×2), 59, 85 (×2), 86.", "Along (ζ, ζ, ζ), ζ = 0: as above; ζ = 1/8*: 19 (×2), 24, 83 (×2), 103; ζ = 1/4*: 36 (×2), 45, 79 (×2), 115; ζ = 3/8*: 50 (×2), 70, 72 (×2), 102; ζ = 1/2: 60 (×2), 65 (×2), 85, 91."]}, "run_times": {"this_calculation": ["The learned potential PET-OMAD, relaxation, and finite-displacement phonons in a supercell (256 atoms, 12 displacements): 16 s on 4 vCPUs (Intel Xeon).", "phonopy, phonon spectrum and thermal properties from given force constants (2 atoms): 2 s on 4 vCPUs (AMD EPYC).", "phonopy, phonon dispersion from given force constants (2 atoms): 2 s on 4 vCPUs (AMD EPYC).", "Together these used 80 vCPU-seconds."]}}